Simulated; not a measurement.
{"formula": "K2SeO4", "space_group": "Fddd", "property": "band gap", "method": {"name": "HSE06, without phonons or spin–orbit coupling, but for the values that name the coupling", "program": "dft", "known_error": "In our tests on crystals other than halides to which it gave 4 to 6 eV, HSE06 missed 14 measured band gaps by 0.4 eV on average, nearly always too narrow, and 28 edges of absorption by as much, either way."}, "notes": ["HSE06's band edges were sought on its k-mesh, at points where the ground state's bands lie at or near their edges, and where its own levels pointed to a narrower gap. So a place that symmetry doesn't fix is usually taken from those bands, and is only rough.", "Coordinates of k are in the reciprocal axes of the conventional cell."], "structure": {"origin_choice": 2, "cell": {"a": 6.675, "b": 10.933, "c": 14.042}, "sites": [["K", "16f", 0.125, 0.4433, 0.125], ["Se", "8a", 0.125, 0.125, 0.125], ["O", "32h", 0.0178, 0.2859, 0.4412]], "relaxed_in": "r²SCAN", "starting_structure": "a guess, made by putting other elements into another crystal's structure, and relaxing or resizing it with learned potentials"}, "values": {"band_gap_eV": 5.85, "gap_type": "indirect", "valence_top_at": "near k = (0.46, 0, 0)", "conduction_bottom_at": "Γ", "least_direct_gap_eV": 5.91, "least_direct_gap_at": "Γ", "band_gap_with_spin_orbit_eV": 5.85}, "ground_state": {"method": "r²SCAN", "program": "dft", "energy_above_hull_meV_per_atom": 14, "band_gap_eV": 4.61, "magnetic_order": "none"}, "notes_on_the_results": {"notes": ["Spin–orbit coupling doesn't change the gap in r²SCAN on this structure, and so is taken not to change HSE06's.", "The remaining notes are on the crystal's structure and ground state.", "The crystal lies 14 meV per atom above another structure of this formula, a measured one (COD 2106358) in space group Pnma."]}, "run_times": {"this_property": ["HSE06 single point with band energies (14 atoms, 3×3×3 k-mesh, bands at 6 k-points): 17 s on 16 vCPUs (Intel Xeon).", "r²SCAN+SOC single point with band energies (14 atoms, 45 k-points, with a search for the band edges over many further k-points): 17 s on 16 vCPUs (Intel Xeon).", "Together these used 9.1 vCPU-minutes.", "Of these, the runs added for a study of the band edges with spin–orbit coupling (methods run: r²SCAN+SOC) used 4.5 vCPU-minutes.", "A calculation may also rest on runs that weren't added for it."]}}